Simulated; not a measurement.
{"material": "amorphous Si₆₄Zn₂₃Zr₁₃ oxide", "family": "silicate glasses and oxynitrides", "design": {"base": "Si", "second": "Zr", "second_percent": 13, "third": "Zn", "third_percent": 23, "fourth": null, "fourth_percent": 0, "nitrogen": 0}, "nominal_atomic_percent": {"O": 63.9, "Si": 23.1, "Zn": 8.3, "Zr": 4.69}, "method": "One cell of this glass, which learned potentials quenched from the melt and DFT then relaxed. One cell's values scatter about the glass's. Springs kept the hot anions from pairing. So fast a quench leaves more disorder than a real glass has, and the composition may really crystallise or unmix. VASP then calculated the cells in r²SCAN+rVV10 at one k-point, without spin. A cell counts as relaxed if no force is over 0.15 eV/Å. A learned potential proposes how the ions follow a strain or a field, and directions in which it slides are pinned. That can leave one cell's modulus a fifth too high. The moduli are Voigt's averages, an upper bound. Neighbours are counted within 1.32 times the cation's usual distance to its three nearest anions, and their means are over the cations. The mean bond length averages each kind of bond's median. The formation energy is from the elements' crystals and molecules, whose runs had their own cutoff and k-meshes, with no correction. The electrons' responses are plain r²SCAN's. The spectrum is of independent electrons on a finer mesh, with the empty bands raised by HSE06's shift. Tauc's line is fitted where α is 30,000 to 200,000 per cm, and no gap is given where it ends well below the cells' lowest transitions. The index is at 633 nm, from ε∞ in a finite field, with that spectrum's dispersion.", "check_against_measurements": {"summary": "Against measurements on dense films and bulk glasses of oxides and oxynitrides, this method's mean error, and its root-mean-square error in a change, were: density 1% low and 5% (45 cases); Young's modulus 18% low and 21% (29 cases); index 1% high and 3% (34 cases); dielectric constant κ 3% low and 37% (76 cases); Tauc gap 13% low and 23% (31 cases, and 1 with no value). Over amorphous materials of all sorts, they were 1% high and 2% for 50 bond lengths, and 1% high and 13% for 53 coordination numbers. No formation energy or thermal conductivity was compared.", "properties": {"density": {"bar": "met", "least_change_taken_as_resolved": "12%"}, "Young's modulus": {"bar": "missed, with an error in a change of 21% (23% among films), against a bar of 11% and 64% for predicting no change", "least_change_taken_as_resolved": "26%"}, "refractive index": {"bar": "missed, with an error in a change of 4.1% among films, against a bar of 3.5% and 19% for predicting no change", "least_change_taken_as_resolved": "7%"}, "dielectric constant κ": {"bar": "missed, with an error in a change of 37% (45% among films), against a bar of 15% and 90% for predicting no change", "least_change_taken_as_resolved": "45%"}, "Tauc gap": {"bar": "missed, with an error in a change of 23%, against a bar of 9% and 39% for predicting no change", "least_change_taken_as_resolved": "26%"}, "mean bond length": {"bar": "missed, with an error in a change of 2.7% among films, against a bar of 2% and 22% for predicting no change", "least_change_taken_as_resolved": "4%"}, "mean coordination number": {"bar": "missed, with an error in a change of 13% (15% among films), against a bar of 10% and 69% for predicting no change", "least_change_taken_as_resolved": "17%"}}}, "atoms_in_the_cell": {"O": 63, "Si": 23, "Zn": 9, "Zr": 4}, "density_g_per_cm3": 3.063, "youngs_modulus_gpa": 57.901, "mean_coordination": 4.25, "mean_bond_length_angstrom": 1.778, "formation_energy_ev_per_atom": -2.744, "bulk_modulus_gpa": 29.002, "shear_modulus_gpa": 24.802, "failures": [], "structure_from_the_learned_potential": {"cubic_cell_side_angstrom": 11.292, "positions_angstrom": {"O": [[2.588, 10.107, 4.099], [4.694, 2.059, 9.919], [0.687, 0.392, 3.633], [1.798, 10.33, 1.546], [3.592, 11.109, 9.28], [6.178, 2.1, 7.351], [6.774, 5.094, 8.311], [10.543, 4.377, 4.098], [6.413, 7.36, 7.189], [11.005, 7.931, 1.291], [1.96, 10.449, 6.707], [5.264, 6.867, 9.647], [11.241, 6.386, 10.549], [6.6, 10.664, 7.824], [4.044, 4.615, 9.624], [6.338, 1.197, 2.766], [4.439, 9.626, 5.688], [5.832, 3.309, 4.211], [2.87, 1.834, 2.909], [9.468, 10.754, 4.867], [3.545, 0.879, 5.699], [11.238, 0.892, 7.215], [6.67, 0.397, 5.481], [7.672, 7.593, 9.314], [5.386, 5.768, 5.452], [0.098, 9.278, 3.426], [4.037, 7.84, 2.773], [9.544, 1.83, 0.371], [8.452, 11.238, 1.835], [1.021, 9.001, 10.663], [8.61, 0.945, 7.369], [6.66, 8.1, 4.918], [2.25, 2.266, 8.184], [1.28, 4.911, 2.311], [3.727, 0.77, 0.617], [5.787, 11.019, 10.877], [1.108, 2.532, 4.89], [4.288, 6.143, 0.72], [7.431, 3.741, 2.222], [4.923, 2.96, 1.658], [8.527, 2.176, 4.315], [6.452, 6.871, 2.202], [8.789, 6.355, 0.119], [0.331, 4.066, 11.2], [4.438, 5.225, 3.147], [9.233, 4.214, 10.565], [6.192, 4.687, 10.877], [7.967, 5.68, 5.469], [7.623, 2.387, 9.833], [9.782, 8.52, 10.339], [6.518, 9.581, 2.718], [9.764, 3.198, 6.736], [10.755, 10.751, 0.805], [10.995, 6.789, 3.576], [8.852, 8.206, 2.808], [0.53, 2.488, 2.146], [7.521, 8.576, 0.528], [8.738, 10.991, 10.443], [1.182, 0.257, 10.313], [10.178, 2.197, 9.135], [3.794, 3.725, 5.534], [2.569, 3.123, 0.591], [10.142, 5.143, 1.638]], "Si": [[3.571, 2.124, 1.479], [4.761, 6.554, 2.232], [9.355, 0.209, 0.514], [9.164, 2.617, 10.315], [0.91, 10.451, 0.162], [11.139, 7.938, 10.986], [4.442, 0.531, 10.44], [6.226, 2.806, 2.64], [1.31, 1.917, 3.458], [6.711, 6.666, 5.668], [7.052, 0.744, 7.029], [1.332, 10.261, 3.094], [3.142, 10.596, 5.585], [10.484, 8.099, 2.789], [4.859, 5.604, 10.612], [4.758, 4.568, 4.594], [7.349, 8.285, 2.15], [1.136, 3.684, 1.224], [11.1, 5.315, 2.936], [10.337, 5.205, 11.283], [8.417, 7.766, 10.727], [9.956, 1.839, 7.585], [6.53, 6.648, 8.652]], "Zn": [[2.405, 2.617, 6.241], [5.015, 8.866, 3.966], [11.089, 0.084, 5.495], [2.889, 3.141, 9.769], [6.134, 9.283, 6.531], [5.134, 1.899, 5.499], [6.456, 11.063, 1.387], [7.192, 10.668, 9.605], [7.611, 5.001, 0.883]], "Zr": [[1.824, 0.35, 8.416], [8.093, 0.316, 3.891], [6.089, 3.372, 9.14], [8.966, 3.919, 5.086]]}}, "structure_relaxed_by_dft": {"cubic_cell_side_angstrom": 11.223, "positions_angstrom": {"O": [[2.657, 10.084, 4.01], [4.662, 2.056, 9.827], [0.718, 0.406, 3.648], [1.844, 10.321, 1.498], [3.551, 11.047, 9.176], [6.156, 2.097, 7.279], [6.759, 5.094, 8.259], [10.389, 4.276, 4.008], [6.372, 7.35, 7.132], [10.986, 7.867, 1.287], [1.711, 10.294, 6.537], [5.266, 6.864, 9.618], [11.198, 6.375, 10.432], [6.523, 10.599, 7.823], [4.069, 4.599, 9.54], [6.321, 1.159, 2.778], [4.31, 9.486, 5.738], [5.824, 3.268, 4.263], [2.903, 1.834, 2.916], [9.427, 10.525, 4.883], [3.415, 0.81, 5.893], [11.187, 0.931, 7.102], [6.565, 0.28, 5.463], [7.653, 7.612, 9.232], [5.299, 5.753, 5.459], [0.166, 9.216, 3.402], [3.963, 7.777, 2.763], [9.502, 1.858, 0.377], [8.412, 11.14, 1.816], [1.054, 8.984, 10.573], [8.562, 0.891, 7.292], [6.589, 8.076, 4.853], [2.181, 2.328, 8.16], [1.27, 4.881, 2.317], [3.73, 0.789, 0.602], [5.749, 10.929, 10.789], [1.126, 2.678, 4.799], [4.234, 6.083, 0.725], [7.46, 3.762, 2.362], [4.98, 2.952, 1.668], [8.454, 1.998, 4.309], [6.399, 6.823, 2.195], [8.748, 6.331, 0.094], [0.38, 4.065, 11.097], [4.411, 5.16, 3.149], [9.199, 4.202, 10.446], [6.194, 4.67, 10.845], [7.87, 5.645, 5.368], [7.569, 2.358, 9.776], [9.747, 8.517, 10.292], [6.463, 9.547, 2.72], [9.605, 3.191, 6.623], [10.734, 10.721, 0.815], [10.894, 6.726, 3.579], [8.807, 8.177, 2.775], [0.565, 2.438, 2.083], [7.455, 8.538, 0.522], [8.744, 10.967, 10.35], [1.171, 0.319, 10.189], [10.113, 2.195, 9.022], [3.777, 3.659, 5.558], [2.62, 3.154, 0.606], [10.081, 5.114, 1.588]], "Si": [[3.61, 2.135, 1.487], [4.708, 6.495, 2.234], [9.326, 0.235, 0.517], [9.119, 2.601, 10.219], [0.942, 10.442, 0.124], [11.112, 7.916, 10.911], [4.416, 0.527, 10.342], [6.25, 2.771, 2.697], [1.321, 1.926, 3.44], [6.64, 6.647, 5.616], [6.998, 0.71, 6.985], [1.364, 10.24, 3.039], [3.038, 10.473, 5.572], [10.443, 8.052, 2.78], [4.86, 5.582, 10.558], [4.725, 4.523, 4.607], [7.288, 8.246, 2.147], [1.157, 3.67, 1.207], [11.002, 5.259, 2.919], [10.294, 5.19, 11.165], [8.381, 7.751, 10.658], [9.878, 1.841, 7.465], [6.512, 6.65, 8.594]], "Zn": [[2.256, 2.723, 6.257], [4.91, 8.833, 3.955], [11.087, 10.933, 5.588], [2.847, 3.174, 9.744], [6.065, 9.268, 6.491], [4.988, 1.867, 5.562], [6.402, 11.022, 1.359], [7.191, 10.556, 9.565], [7.601, 4.972, 0.939]], "Zr": [[1.806, 0.394, 8.286], [8.033, 0.14, 3.895], [6.061, 3.368, 9.067], [8.777, 3.829, 4.939]]}}, "run_times": ["melt and quench on the learned potential PET-MAD-S 1.6 (with VASP's single points, to correct its pressure), 6 runs (99 to 100 atoms): 3,002 to 3,280 s each on 4 vCPUs (Intel Xeon).", "r²SCAN+rVV10 relaxation in VASP, 6 runs (99 to 100 atoms): 469 to 2,250 s each on 16 vCPUs (AMD EPYC, Intel Xeon).", "r²SCAN response to a field in VASP, 4 runs (99 to 100 atoms): 1,294 to 2,435 s each on 16 vCPUs (AMD EPYC).", "r²SCAN response to a field in VASP (again, by damped steps, as the Born charges had missed their sum rule) (100 atoms): 3,309 s on 16 vCPUs (AMD EPYC).", "r²SCAN+rVV10 force constants in VASP, 4 runs (99 to 100 atoms): 904 to 1,300 s each on 16 vCPUs (Intel Xeon).", "r²SCAN+rVV10 elastic constants in VASP, 6 runs (99 to 100 atoms): 1,569 to 3,018 s each on 16 vCPUs (AMD EPYC, Intel Xeon).", "HSE06 levels in VASP, 4 runs (99 to 100 atoms): 200 to 305 s each on 16 vCPUs (AMD EPYC, Intel Xeon).", "r²SCAN optical spectrum in VASP, 4 runs (99 to 100 atoms): 519 to 881 s each on 16 vCPUs (AMD EPYC)."]}